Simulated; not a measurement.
{"formula": "C6H4BF3N2Se", "space_group": "P-1", "property": "electric field gradients and quadrupole couplings", "method": {"name": "r²SCAN+rVV10", "program": "dft", "known_error": "In our tests on 74 crystals, 83 quadrupole couplings of various elements lay typically 10% from the measured ones, and within 25% four times in five, though small ones can be far off."}, "notes": ["The gradients are for atoms at rest. Vzz is the tensor's principal value of largest size. A coupling is the size of eQVzz/h, for the isotope's tabulated quadrupole moment Q (Stone, IAEA, INDC(NDS)-0833, 2021). A site's number counts its element's sites in the structure's order.", "Our tests had no ²H, and no ¹⁴N in a molecule. Where water or a CH₃, NH₃ or NH₄ group turns, a measured coupling is an average, and can be far smaller.", "The remaining notes are on the crystal's structure and ground state.", "In a crystal of molecules, the gap in r²SCAN+rVV10 was typically 35 to 45% narrower than by G₀W₀ in our tests."], "caution": "Some of these results are doubtful; see the notes after them.", "structure": {"cell": {"a": 6.197, "b": 7.991, "c": 8.552, "alpha": 97.97, "beta": 107.63, "gamma": 104.06}, "sites": [["C", "2i", 0.0346, 0.33, 0.3277], ["C", "2i", 0.0832, 0.676, 0.8442], ["C", "2i", 0.0976, 0.7552, 0.5768], ["C", "2i", 0.3218, 0.7604, 0.9131], ["C", "2i", 0.344, 0.8413, 0.6519], ["C", "2i", 0.4516, 0.8411, 0.8172], ["H", "2i", 0.017, 0.3841, 0.0835], ["H", "2i", 0.3586, 0.0968, 0.1227], ["H", "2i", 0.416, 0.7672, 0.044], ["H", "2i", 0.444, 0.9029, 0.5803], ["B", "2i", 0.0375, 0.8121, 0.2726], ["N", "2i", 0.0381, 0.26, 0.5818], ["N", "2i", 0.2649, 0.4099, 0.4111], ["Se", "2i", 0.3439, 0.3828, 0.6207], ["F", "2i", 0.1335, 0.9945, 0.325], ["F", "2i", 0.1702, 0.2389, 0.8672], ["F", "2i", 0.2042, 0.7351, 0.2445]], "relaxed_in": "r²SCAN+rVV10", "starting_structure": "a measured one from the Crystallography Open Database"}, "values": {"sites": {"C1": {"Vzz_1e21_V_per_m2": -2.34, "asymmetry": 0.88}, "C2": {"Vzz_1e21_V_per_m2": 2.82, "asymmetry": 0.49}, "C3": {"Vzz_1e21_V_per_m2": -2.67, "asymmetry": 0.78}, "C4": {"Vzz_1e21_V_per_m2": 3.43, "asymmetry": 0.21}, "C5": {"Vzz_1e21_V_per_m2": 2.34, "asymmetry": 0.59}, "C6": {"Vzz_1e21_V_per_m2": 3.77, "asymmetry": 0.15}, "H1": {"Vzz_1e21_V_per_m2": 2.88, "asymmetry": 0.06, "isotope": "2H", "quadrupole_coupling_size_MHz": 0.199, "highest_NQR_line_MHz": 0.153}, "H2": {"Vzz_1e21_V_per_m2": 2.84, "asymmetry": 0.03, "isotope": "2H", "quadrupole_coupling_size_MHz": 0.196, "highest_NQR_line_MHz": 0.149}, "H3": {"Vzz_1e21_V_per_m2": 2.89, "asymmetry": 0.04, "isotope": "2H", "quadrupole_coupling_size_MHz": 0.199, "highest_NQR_line_MHz": 0.152}, "H4": {"Vzz_1e21_V_per_m2": 2.91, "asymmetry": 0.06, "isotope": "2H", "quadrupole_coupling_size_MHz": 0.201, "highest_NQR_line_MHz": 0.154}, "B": {"Vzz_1e21_V_per_m2": 0.28, "asymmetry": 0.18, "Vzz_axis": "at 73° to its shortest bond (to F)", "isotope": "11B", "quadrupole_coupling_size_MHz": 0.276, "highest_NQR_line_MHz": 0.139}, "N1": {"Vzz_1e21_V_per_m2": 3.53, "asymmetry": 0.34, "isotope": "14N", "quadrupole_coupling_size_MHz": 1.75, "highest_NQR_line_MHz": 1.46}, "N2": {"Vzz_1e21_V_per_m2": -7.16, "asymmetry": 0.24, "isotope": "14N", "quadrupole_coupling_size_MHz": 3.54, "highest_NQR_line_MHz": 2.87}, "Se": {"Vzz_1e21_V_per_m2": 48.1, "asymmetry": 0.67}, "F1": {"Vzz_1e21_V_per_m2": 14.5, "asymmetry": 0.06}, "F2": {"Vzz_1e21_V_per_m2": 14.1, "asymmetry": 0.1}, "F3": {"Vzz_1e21_V_per_m2": 14.5, "asymmetry": 0.05}}}, "ground_state": {"method": "r²SCAN+rVV10", "program": "dft", "energy_above_hull_meV_per_atom": 264, "magnetic_order": "none"}, "notes_on_the_results": {"notes": ["By Löwdin's projections, B's p orbital along the axis of Vzz holds 0.59 electrons, and the two across it 0.51 each on average. These counts move charge from anions to cations, so they compare only between sites with like neighbours, and to about 0.03 electron. In our tests an imbalance of under 0.2 electron followed the gradient poorly.", "Where the asymmetry is near 1, Vzz's sign and axis say little."]}, "run_times": {"this_property": ["r²SCAN+rVV10 single point with electric field gradients (34 atoms, 120 k-points): 32 s on 16 vCPUs (AMD EPYC).", "r²SCAN+rVV10 single point (34 atoms, 120 k-points): 26 s on 16 vCPUs (AMD EPYC).", "Together these used 15 vCPU-minutes."]}}